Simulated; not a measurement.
{"formula": "Ba2GaAl2", "space_group": "C2/m", "property": "electric field gradients and quadrupole couplings", "method": {"name": "r²SCAN", "program": "dft", "known_error": "In our tests on 74 crystals, 83 quadrupole couplings of various elements lay typically 10% from the measured ones, and within 25% four times in five, though small ones can be far off."}, "notes": ["The gradients are for atoms at rest. Vzz is the tensor's principal value of largest size. A coupling is the size of eQVzz/h, for the isotope's tabulated quadrupole moment Q (Stone, IAEA, INDC(NDS)-0833, 2021). A site's number counts its element's sites in the structure's order."], "caution": "Some of these results are doubtful; see the notes after them.", "structure": {"cell": {"a": 13.035, "b": 4.505, "c": 12.111, "beta": 113.14}, "sites": [["Ba", "4i", 0.1185, 0, 0.3981], ["Ba", "4i", 0.2851, 0, 0.8582], ["Ga", "4i", 0.4489, 0, 0.1881], ["Al", "4i", 0.0304, 0, 0.9084], ["Al", "4i", 0.408, 0, 0.3854]], "relaxed_in": "r²SCAN", "starting_structure": "a calculated one from the Alexandria database"}, "values": {"sites": {"Ba1": {"Vzz_1e21_V_per_m2": -7.21, "asymmetry": 0.12, "isotope": "137Ba", "quadrupole_coupling_size_MHz": 41.1, "highest_NQR_line_MHz": 20.6}, "Ba2": {"Vzz_1e21_V_per_m2": -5.51, "asymmetry": 0.35, "isotope": "137Ba", "quadrupole_coupling_size_MHz": 31.4, "highest_NQR_line_MHz": 16.0}, "Ga": {"Vzz_1e21_V_per_m2": 4.92, "asymmetry": 0.61, "isotope": "69Ga", "quadrupole_coupling_size_MHz": 20.4, "highest_NQR_line_MHz": 10.8}, "Al1": {"Vzz_1e21_V_per_m2": 1.22, "asymmetry": 0.59, "Vzz_axis": "at 90° to its shortest bond (to Ga)", "isotope": "27Al", "quadrupole_coupling_size_MHz": 4.32, "highest_NQR_line_MHz": 1.22}, "Al2": {"Vzz_1e21_V_per_m2": 2.96, "asymmetry": 0.62, "Vzz_axis": "along b", "isotope": "27Al", "quadrupole_coupling_size_MHz": 10.5, "highest_NQR_line_MHz": 2.96}}}, "ground_state": {"method": "r²SCAN", "program": "dft", "energy_above_hull_meV_per_atom": 80, "magnetic_order": "none"}, "notes_on_the_results": {"notes": ["By Löwdin's projections, Al1's p orbital along the axis of Vzz holds 0.76 electrons, and the two across it 0.73 each on average; Al2's p orbital along the axis of Vzz holds 0.61 electrons, and the two across it 0.77 each on average. These counts move charge from anions to cations, so they compare only between sites with like neighbours, and to about 0.03 electron. In our tests an imbalance of under 0.2 electron followed the gradient poorly.", "At Ba1, Ba2 and Ga, a coarser mesh of k-points may change the gradient by up to a quarter, or by 0.04 × 10²¹ V/m² where it is small."]}, "run_times": {"this_property": ["r²SCAN single point with electric field gradients, 2 runs (10 atoms): 16 s (588 k-points) and 28 s (1,296 k-points) on 16 vCPUs (AMD EPYC).", "r²SCAN single point (10 atoms, 288 k-points): 13 s on 16 vCPUs (AMD EPYC).", "Together these used 15 vCPU-minutes."]}}